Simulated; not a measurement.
{"formula": "TaNb6Ru5", "space_group": "Cmmm", "property": "Bader charges", "method": {"name": "r²SCAN, with Bader's analysis of the density", "program": "our DFT code", "known_error": "In our tests on over 100 crystals, our DFT code's and VASP's mean charges of an element differed by 0.01 e in the median, and by about 0.3 e at most, in perchlorates, where our DFT code's match a calculation with all the electrons."}, "notes": ["Sites are numbered by element in the order of the structure's list, and are given only where an element's atoms differ by 0.05 e or more.", "A Bader charge is not an oxidation state: in a salt it's usually smaller, and in an alloy it also counts how the atoms share the space.", "Our own script averages the atoms' charges, and gives any maximum of the density on a bond between two like atoms of a non-metal or metalloid to those atoms.", "Electrons between the atoms, as in an electride, count as an atom's unless the density has a maximum there.", "The values leave out spin–orbit coupling."], "caution": "The crystal's structure or ground state is in some doubt; see the notes after the results.", "values": {"mean_charges_e": {"Ta": -0.03, "Nb": 0.99, "Ru": -1.18}, "charges_of_unlike_sites_e": {"Nb1": 0.9, "Nb2": 1.03, "Ru1": -1.2, "Ru2": -1.21, "Ru3": -1.14}, "mean_basin_volumes_Å3": {"Ta": 16.7, "Nb": 13.8, "Ru": 18.7}}, "structure": {"cell": {"a": 4.477, "b": 13.502, "c": 6.381}, "sites": [["Ta", "2a", 0, 0, 0], ["Nb", "4l", 0, 0.5, 0.2519], ["Nb", "8n", 0, 0.1654, 0.2497], ["Ru", "2d", 0, 0, 0.5], ["Ru", "4i", 0, 0.3292, 0], ["Ru", "4j", 0, 0.3316, 0.5]], "relaxed_in": "r²SCAN", "starting_structure": "a calculated one from the Alexandria database"}, "ground_state": {"method": "r²SCAN", "program": "our DFT code", "energy_above_hull_meV_per_atom": 74, "magnetic_order": "ferromagnetic", "kind_of_order_is_decided_in_this_method": false}, "notes_on_the_results": {"notes": ["The remaining notes are on the crystal's structure and ground state.", "The crystal's relaxation began in space group P2/m with 12 atoms in the primitive cell, and ended within 0.03 Å of the higher symmetry of space group Cmmm.", "The magnetic order is undecided, since the lowest states are too close to rank with confidence. DFT often gives a metal weak moments that the real one lacks, so this one's may not be real.", "The moments vanish in a run with spin–orbit coupling, so the magnetic order that is given may exist only without it."]}, "run_times": {"this_property": ["Our DFT code, r²SCAN single point with Bader charges (12 atoms, 480 k-points, spin-polarised): 90 s on 16 vCPUs (Intel Xeon)."]}}